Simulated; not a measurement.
{"material": "LaPdSn", "space_group": "Pnma (62)", "method": "Plane-wave PAW DFT in our DFT code, on a perfect, fully ordered crystal, which may really be disordered, or stable only at another pressure or temperature. The main method, r²SCAN, relaxed it at 0 K within its space group, and searched its primitive cell for a lower electronic or magnetic state. Its Fermi surface is in r²SCAN, PBEsol, LAK (the meta-GGA of Lebeda, Aschebrock and Kümmel), HSE06 and r²SCAN with spin–orbit coupling, all from that structure and any moments, with no further search. Spin–orbit coupling is left out unless it's named. The interpolated bands were cut into sheets at a row of energies, for a thermal mean at 295 K, and Chambers's formula was summed over the electrons' semiclassical orbits on them, without magnetic breakdown. Except in any section on phonons, the scattering isn't calculated. Every state is assumed to have either the same mean free path λ or the same relaxation time, whose size then cancels from the weak-field Hall coefficient. In r²SCAN, PBEsol, LAK, HSE06 and r²SCAN with spin–orbit coupling the sheets are the program's coarser ones, since the run with the usual ones failed. The Hall tensors for assumed scattering in r²SCAN, PBEsol, LAK, HSE06 and r²SCAN with spin–orbit coupling, at 295 K, and any bands' parts of them, come instead from further runs, in which our own code summed the weak-field limit of Chambers's formula over the sheets' triangles, with no orbits. Those sheets were cut at the usual accuracy, though in LAK and HSE06 without the program's optional refinement.", "definitions": "The Hall tensor R is that of E = (R B) × J, and is negative for electrons. Its mean is a third of its trace. The Hall density is 1/|eR|, from that mean, and counts the carriers only for a single round pocket. ρλ is the resistivity times an equal path, and its mean is that of the mean conductivity. The Hall mobility is the size of the mean R over the mean resistivity, so in an anisotropic metal it mixes directions. It's left out where the anisotropy is extreme, or puts it above the mobility for every choice of axes. The ballistic conductance is per area of the named plane. x lies along a, y in the plane of a and b, and z at right angles to both.", "tests": "Our tests, as shares of a Hall tensor's largest component (or of 0.5e-10 m³/C, if that is more), for assumed scattering: in the main method, finer meshes and sheets moved about 4,000 metals' tensors at 0 K by a median 0.3%, about one in 100 by over 10%, and the worst by 56%. Our own sum over the triangles stands in for the orbits where the usual sheets failed, where ρλ differs over tenfold between directions, or where the tensors at 0 and 295 K lie very far apart. In PBEsol, VASP with BoltzTraP2 repeated 131 cells of up to 8 atoms within a median 2.5% for equal paths and 5% for equal times, though a tenth were over about 20% off, and the worst 73%. The finer settings moved the mean transverse magnetoresistance at 100 T nm by a median 0.3% of itself and up to 20%, where it's over 0.001%. HSE06's k-mesh is twice as coarse as the others', and neither it nor the phonons' meshes were tested.", "lab_check": "Our Hall coefficients missed their lab check, which was fixed beforehand for equal paths. In 15 nonmagnetic compounds at room temperature, two of them silicides and none an aluminide, the main method's differed from the measured ones by a median 59%, with one sign wrong, and 5 of 14 elements' signs were wrong too. For equal times the compounds' differed by 57%, with no sign wrong. With the phonons' own scattering they differed by 39%, with no sign wrong, in the 14 that gave a value. Most of the measurements are of films or were read off figures, and three doubtful ones were left out. Other studies of three of our worst misses, which we looked for only afterwards, differ from those used by up to tenfold and lie nearer to ours, so these figures may overstate our errors up to twofold.", "series": ["Crystals in Pnma with 4 Pd, 4 Sn and 4 X in the primitive cell: Hall coefficients", "Crystals in Pnma with 4 La, 4 Sn and 4 X in the primitive cell: Hall coefficients"], "doubts": ["Some of these results are doubtful; see the notes after them."], "with_the_phonons'_scattering": "Its phonons weren't calculated, so its stability is unchecked too.", "Hall_coefficient_at_295_K_for_assumed_scattering_1e-10_m3_C": {"r²SCAN": {"equal_mean_free_paths": {"field along a": 5.17, "field along b": -4.31, "field along c": 4.14, "mean": 1.67}, "equal_relaxation_times": {"field along a": 4.63, "field along b": -0.772, "field along c": 6.71, "mean": 3.52}}, "PBEsol": {"equal_mean_free_paths": {"field along a": 4.5, "field along b": -3.61, "field along c": 3.43, "mean": 1.44}, "equal_relaxation_times": {"field along a": 4.17, "field along b": -0.798, "field along c": 5.71, "mean": 3.03}}, "LAK": {"equal_mean_free_paths": {"field along a": 5.5, "field along b": -4.37, "field along c": 4.38, "mean": 1.84}, "equal_relaxation_times": {"field along a": 4.88, "field along b": -1.23, "field along c": 6.63, "mean": 3.43}}, "HSE06": {"equal_mean_free_paths": {"field along a": 6.11, "field along b": -2.75, "field along c": 4.53, "mean": 2.63}, "equal_relaxation_times": {"field along a": 5.37, "field along b": 0.031, "field along c": 7.13, "mean": 4.18}}, "r²SCAN with spin–orbit coupling": {"equal_mean_free_paths": {"field along a": 5.09, "field along b": -4.58, "field along c": 3.56, "mean": 1.36}, "equal_relaxation_times": {"field along a": 4.61, "field along b": -0.606, "field along c": 6.75, "mean": 3.58}}}, "its_mean_for_equal_paths": {"sign": "All 5 methods with a value have it positive, though they share that assumption.", "range_across_methods_1e-10_m3_C": 1.27, "as_percent_of_their_mean_size": 71.0}, "from_that_mean": {"r²SCAN": {"sign": "as of holes", "Hall_density_1e22_per_cm3": 3.75, "Hall_density_per_atom": 0.921, "Hall_mobility_for_each_nm_of_path_cm2_V_s": 0.815}, "PBEsol": {"sign": "as of holes", "Hall_density_1e22_per_cm3": 4.34, "Hall_density_per_atom": 1.07, "Hall_mobility_for_each_nm_of_path_cm2_V_s": 0.72}, "LAK": {"sign": "as of holes", "Hall_density_1e22_per_cm3": 3.4, "Hall_density_per_atom": 0.835, "Hall_mobility_for_each_nm_of_path_cm2_V_s": 0.895}, "HSE06": {"sign": "as of holes", "Hall_density_1e22_per_cm3": 2.37, "Hall_density_per_atom": 0.583, "Hall_mobility_for_each_nm_of_path_cm2_V_s": 1.25}, "r²SCAN with spin–orbit coupling": {"sign": "as of holes", "Hall_density_1e22_per_cm3": 4.59, "Hall_density_per_atom": 1.13, "Hall_mobility_for_each_nm_of_path_cm2_V_s": 0.646}}, "by_band_in_r²SCAN_for_equal_paths": {"about": "The bands near the Fermi level, upwards in energy, but for those with next to no part. Two that a screw axis sticks together on a face of the zone count as one.", "bands": [{"percent_of_the_conductivity": 7.0, "part_of_the_mean_Hall_coefficient_1e-10_m3_C": 1.8}, {"percent_of_the_conductivity": 46.5, "part_of_the_mean_Hall_coefficient_1e-10_m3_C": 1.5}, {"percent_of_the_conductivity": 46.5, "part_of_the_mean_Hall_coefficient_1e-10_m3_C": -1.63}]}, "magnetoresistance": {"about": "The rise of the resistivity in a field, in % and to no finer than 0.001, for equal paths. It depends only on the field times the path. A mean is over fields and currents along x, y and z. These values have no lab check.", "transverse_mean": {"r²SCAN": {"100 T nm": 2.9, "1000 T nm": 60.0}, "PBEsol": {"100 T nm": 3.2, "1000 T nm": 62.0}, "LAK": {"100 T nm": 3.0, "1000 T nm": 60.0}, "HSE06": {"100 T nm": 2.8, "1000 T nm": 58.0}, "r²SCAN with spin–orbit coupling": {"100 T nm": 3.8, "1000 T nm": 82.0}}, "longitudinal_mean": {"r²SCAN": {"100 T nm": 1.3, "1000 T nm": 23.0}, "PBEsol": {"100 T nm": 1.4, "1000 T nm": 23.0}, "LAK": {"100 T nm": 1.4, "1000 T nm": 24.0}, "HSE06": {"100 T nm": 1.4, "1000 T nm": 25.0}, "r²SCAN with spin–orbit coupling": {"100 T nm": 1.2, "1000 T nm": 17.0}}, "in_r²SCAN_at_100_T_nm": {"field along x": {"current along x": 1.9, "current along y": 0.75, "current along z": 3.7}, "field along y": {"current along x": 4.4, "current along y": 0.4, "current along z": 3.9}, "field along z": {"current along x": 4.2, "current along y": 0.78, "current along z": 1.7}}}, "Fermi_surface": {"r²SCAN": {"rho_lambda_1e-16_ohm_m2": {"along a": 24.8, "along b": 14.8, "along c": 25.7, "mean": 20.4}, "mean_speed_1e5_m_s": 3.26, "ballistic_conductance_1e15_S_m2": {"(001)": 0.301, "(100)": 0.321, "(010)": 0.45, "(110)": 0.412, "(101)": 0.326, "(011)": 0.426, "(111)": 0.4}}, "PBEsol": {"rho_lambda_1e-16_ohm_m2": {"along a": 21.4, "along b": 15.7, "along c": 25.2, "mean": 20.0}, "mean_speed_1e5_m_s": 3.03, "ballistic_conductance_1e15_S_m2": {"(001)": 0.308, "(100)": 0.357, "(010)": 0.438, "(110)": 0.408, "(101)": 0.349, "(011)": 0.418, "(111)": 0.399}}, "LAK": {"rho_lambda_1e-16_ohm_m2": {"along a": 25.4, "along b": 14.5, "along c": 26.4, "mean": 20.5}, "mean_speed_1e5_m_s": 3.34, "ballistic_conductance_1e15_S_m2": {"(001)": 0.295, "(100)": 0.316, "(010)": 0.454, "(110)": 0.416, "(101)": 0.321, "(011)": 0.428, "(111)": 0.401}}, "HSE06": {"rho_lambda_1e-16_ohm_m2": {"along a": 26.6, "along b": 14.6, "along c": 27.7, "mean": 21.1}, "mean_speed_1e5_m_s": 3.93, "ballistic_conductance_1e15_S_m2": {"(001)": 0.285, "(100)": 0.305, "(010)": 0.448, "(110)": 0.408, "(101)": 0.309, "(011)": 0.421, "(111)": 0.393}}, "r²SCAN with spin–orbit coupling": {"rho_lambda_1e-16_ohm_m2": {"along a": 25.6, "along b": 15.1, "along c": 27.0, "mean": 21.0}, "mean_speed_1e5_m_s": 3.19, "ballistic_conductance_1e15_S_m2": {"(001)": 0.289, "(100)": 0.31, "(010)": 0.44, "(110)": 0.403, "(101)": 0.315, "(011)": 0.415, "(111)": 0.39}}}, "at_0_K": {"Hall_coefficient_1e-10_m3_C": {"r²SCAN": {"equal_mean_free_paths": {"field along a": 5.34, "field along b": -4.57, "field along c": 4.38, "mean": 1.72}, "equal_relaxation_times": {"field along a": 4.11, "field along b": -0.358, "field along c": 6.76, "mean": 3.51}}}, "largest_change_of_a_component_with_finer_meshes_and_sheets_in_r²SCAN": {"equal_mean_free_paths": {"1e-10_m3_C": 0.02, "percent_of_the_largest_component": 0.4}, "equal_relaxation_times": {"1e-10_m3_C": 0.014, "percent_of_the_largest_component": 0.2}}}, "copper_calculated_likewise": {"Hall_coefficient_at_295_K_1e-10_m3_C": {"with_the_phonons'_scattering": {"r²SCAN": -0.399, "PBEsol": -0.389, "RPBE": -0.477}, "equal_mean_free_paths": {"r²SCAN": -0.357, "PBEsol": -0.358, "LAK": -0.35, "HSE06": -0.375}, "equal_relaxation_times": {"r²SCAN": -0.452, "PBEsol": -0.453, "LAK": -0.444, "HSE06": -0.472}}, "transverse_magnetoresistance_at_100_T_nm_percent": {"r²SCAN": 0.027, "PBEsol": 0.027, "LAK": 0.027, "HSE06": 0.028}}, "structure_in_r²SCAN": {"conventional_cell": {"lengths_A": [7.7113, 4.7803, 8.0023], "angles_deg": [90.0, 90.0, 90.0]}, "primitive_vectors_A": [[7.7113, 0.0, 0.0], [0.0, 4.7803, 0.0], [0.0, 0.0, 8.0023]], "fractional_sites": [["La", 0.0159, 0.25, 0.2012], ["La", 0.4841, 0.75, 0.7012], ["La", 0.9841, 0.75, 0.7988], ["La", 0.5159, 0.25, 0.2988], ["Pd", 0.3023, 0.25, 0.9162], ["Pd", 0.1977, 0.75, 0.4162], ["Pd", 0.6977, 0.75, 0.0838], ["Pd", 0.8023, 0.25, 0.5838], ["Sn", 0.1856, 0.25, 0.588], ["Sn", 0.3144, 0.75, 0.088], ["Sn", 0.8144, 0.75, 0.412], ["Sn", 0.6856, 0.25, 0.912]]}, "notes_on_the_results": {"doubts": ["In HSE06 the program warned of a possible lower state, with a gap or unpaired spins, though true metals can get that warning too. None was searched for."]}, "run_times": ["r²SCAN relaxation of the crystal, with a search for lower electronic states, in our DFT code (12 atoms): 172 s on 32 vCPUs (AMD EPYC).", "r²SCAN Fermi sheets at 295 K, with their orbits in a magnetic field, in our DFT code, in which at least one calculation stopped for want of memory: 151 s on 16 vCPUs (AMD EPYC).", "r²SCAN Fermi sheets at 295 K, with their orbits in a magnetic field, in our DFT code (12 atoms): 93 s on 16 vCPUs (Intel Xeon).", "r²SCAN Fermi sheets at 0 K, with their orbits in a magnetic field, in our DFT code, 2 runs (12 atoms): 44 to 78 s each on 16 vCPUs (AMD EPYC).", "PBEsol Fermi sheets at 295 K, with their orbits in a magnetic field, in our DFT code, in which at least one calculation stopped for want of memory: 319 s on 16 vCPUs (Intel Xeon).", "PBEsol Fermi sheets at 295 K, with their orbits in a magnetic field, in our DFT code (12 atoms): 171 s on 16 vCPUs (Intel Xeon).", "LAK Fermi sheets at 295 K, with their orbits in a magnetic field, in our DFT code, in which at least one calculation stopped for want of memory: 215 s on 16 vCPUs (Intel Xeon).", "LAK Fermi sheets at 295 K, with their orbits in a magnetic field, in our DFT code (12 atoms): 134 s on 16 vCPUs (Intel Xeon).", "HSE06 Fermi sheets at 295 K, with their orbits in a magnetic field, in our DFT code, in which at least one calculation stopped for want of memory: 203 s on 16 vCPUs (AMD EPYC).", "HSE06 Fermi sheets at 295 K, with their orbits in a magnetic field, in our DFT code (12 atoms): 110 s on 16 vCPUs (Intel Xeon).", "r²SCAN with spin–orbit coupling Fermi sheets at 295 K, with their orbits in a magnetic field, in our DFT code, in which at least one calculation stopped for want of memory: 631 s on 16 vCPUs (Intel Xeon).", "r²SCAN with spin–orbit coupling Fermi sheets at 295 K, with their orbits in a magnetic field, in our DFT code (12 atoms): 254 s on 16 vCPUs (Intel Xeon).", "r²SCAN Fermi sheets at 295 K, for the sum over their triangles, in our DFT code, 2 runs (12 atoms): 58 to 253 s each on 16 vCPUs (AMD EPYC, Intel Xeon).", "PBEsol Fermi sheets at 295 K, for the sum over their triangles, in our DFT code, 2 runs (12 atoms): 40 to 420 s each on 16 vCPUs (AMD EPYC).", "LAK Fermi sheets at 295 K, for the sum over their triangles, in our DFT code (12 atoms): 92 s on 16 vCPUs (Intel Xeon).", "HSE06 Fermi sheets at 295 K, for the sum over their triangles, in our DFT code (12 atoms): 122 s on 16 vCPUs (AMD EPYC).", "r²SCAN with spin–orbit coupling Fermi sheets at 295 K, for the sum over their triangles, in our DFT code, 2 runs (12 atoms): 139 to 1,127 s each on 16 vCPUs (AMD EPYC)."]}